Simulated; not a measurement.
{"formula": "SrPo", "space_group": "Fm-3m", "property": "relaxed structure and formation energy", "method": {"name": "r²SCAN+rVV10", "program": "our DFT code", "known_error": "On compounds with a large volume per atom in our tests, it missed measured formation enthalpies by 0.06 eV per atom and volumes by 1.7% on average."}, "notes": ["A learned potential took the relaxation's first steps, and DFT finished it. No distortion of lower symmetry was looked for, except any that an order of spins or orbitals brings, so the crystal may be unstable against one.", "The values with spin–orbit coupling rest on a further run, with no atom moved. All the others leave it out. In our tests on six compounds, our DFT code and VASP differed by 0.01 eV per atom on average in the coupling's effect on the formation energy.", "The hull is built from a list of measured and predicted phases of these elements, in the same method. Most of those were relaxed by a learned potential and then loosely by DFT, which in a few left the potential's cell as it was.", "Without spin–orbit coupling, which lowers free atoms of Tl, Pb, Bi and Po, the cohesive energy is too high.", "The density takes Po's mass number as 209.", "Rough estimates, from structures that learned potentials relaxed, put some other structures of this formula higher, and DFT didn't calculate them.", "Nearly all the compounds of Po from which the hull is built are copies of like elements' compounds, so a missing competing phase is likelier than usual.", "Polonium has no stable isotope, so this crystal is radioactive.", "Without spin–orbit coupling, the gap in r²SCAN+rVV10 of a compound of Pb, Bi or Po can be far wider than the real one, as it is in PbTe and Bi₂Te₃.", "With spin–orbit coupling a gap in r²SCAN+rVV10 is usually too narrow, so it needn't be nearer the real one than the gap without."], "structure": {"cell": {"a": 6.811}, "sites": [["Sr", "4a", 0, 0, 0], ["Po", "4b", 0.5, 0.5, 0.5]], "relaxed_in": "r²SCAN+rVV10", "before_relaxation": {"source": "a measured one from the Crystallography Open Database", "space_group": "Fm-3m", "cell": {"a": 6.796}, "sites": [["Sr", "4a", 0, 0, 0], ["Po", "4b", 0.5, 0.5, 0.5]]}}, "values": {"formation_energy_eV_per_atom": -1.764, "energy_above_hull_meV_per_atom": 0, "cohesive_energy_eV_per_atom": 3.96, "band_gap_eV": 1.91, "gap_is_direct": false, "least_direct_gap_eV": 2.34, "density_g_per_cm3": 6.23, "volume_Å3_per_atom": 39.5, "magnetic_order": "none", "formation_energy_with_spin_orbit_eV_per_atom": -1.653, "band_gap_with_spin_orbit_eV": 1.15, "least_direct_gap_with_spin_orbit_eV": 1.61, "dimensions_of_bonding": 3, "is_polar": false, "nearest_neighbours_Å": {"Sr–Po": 3.41}, "neighbours": {"Sr": "6 Po at 3.41 Å [octahedron]", "Po": "6 Sr at 3.41 Å [octahedron]"}, "lowest_mixture_of_other_formulas": [{"formula": "Sr4Po3", "space_group": "R-3m", "share_of_atoms": 0.5, "formation_energy_eV_per_atom": -1.452, "structure_is_by_analogy": true}, {"formula": "Sr3Po4", "space_group": "Fdd2", "share_of_atoms": 0.5, "formation_energy_eV_per_atom": -1.34, "structure_is_by_analogy": true}], "energy_above_that_mixture_meV_per_atom": -368}, "measured": ["Measured at an unlisted temperature: a = 6.796 Å (Witteman et al., Journal of Physical Chemistry 64, 434, 1960; COD 1523088). The relaxed volume is 0.7% larger.", "Measured: density 6.3 g/cm³ (halite type).", "Measured: volume 39.23 Å³/atom (diffraction)."], "notes_on_the_results": {"notes": ["The formation energy is relative to fcc Sr (ferromagnetic in r²SCAN+rVV10, unlike the real metal; the moments lower it by about 8 meV per atom) and simple cubic Po.", "The relaxed crystal is itself among the listed phases, and the Materials Project or the COD lists a sample in its space group.", "No moments survive from a start with parallel spins.", "The band gap is indirect, from Γ to X. The least direct gap lies at Γ."]}, "run_times": {"relaxation_and_ground_state": ["Our DFT code, r²SCAN+rVV10 single point, 2 runs (2 atoms): 3 s (4×4×4 k-mesh) and 6 s (5×5×5 k-mesh, spin-polarised) on 4 vCPUs (AMD EPYC).", "Our DFT code, r²SCAN+rVV10 relaxation, 2 runs (2 atoms, 6 steps): 11 s (5×5×5 k-mesh) and 13 s (8×8×8 k-mesh) on 4 vCPUs (AMD EPYC).", "Our DFT code, r²SCAN+rVV10 single point with band energies, 3 runs (2 atoms, 5×5×5 k-mesh): from 3 s (bands at 47 k-points) to 3 s (bands at 6 k-points) on 4 vCPUs (AMD EPYC), summing to 9 s.", "Our DFT code, r²SCAN+rVV10+SOC single point with band energies, 2 runs (2 atoms, 4×4×4 k-mesh): 10 s (bands at 8 k-points) and 16 s (with a search for the band edges over many further k-points) on 4 vCPUs (AMD EPYC).", "Together these used 4.5 vCPU-minutes."]}}